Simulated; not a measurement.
{"formula": "TlAgTe2", "space_group": "P4/nmm", "property": "relaxed structure and formation energy", "method": {"name": "r²SCAN+rVV10", "program": "our DFT code"}, "notes": ["A learned potential took the relaxation's first steps, and DFT finished it. No distortion of lower symmetry was looked for, except any that an order of spins or orbitals brings, so the crystal may be unstable against one.", "The values with spin–orbit coupling rest on a further run, with no atom moved. All the others leave it out. In our tests on six compounds, our DFT code and VASP differed by 0.01 eV per atom on average in the coupling's effect on the formation energy.", "The hull is built from a list of measured and predicted phases of these elements, in the same method. Most of those were relaxed by a learned potential and then loosely by DFT, which in a few left the potential's cell as it was.", "In our tests the cohesive energies of 22 transition metals missed by 0.4 eV per atom on average, and a compound carries its elements' errors in proportion.", "Without spin–orbit coupling, which lowers free atoms of Tl, Pb, Bi and Po, the cohesive energy is too high.", "The states at the Fermi level are averaged over about 0.1 eV.", "A label such as Te1 counts that element's sites, in the structure's order.", "The formation energy is relative to hcp Tl, fcc Ag and trigonal Te."], "structure": {"origin_choice": 2, "cell": {"a": 4.369, "c": 12.308}, "sites": [["Tl", "2c", 0.25, 0.25, 0.263], ["Ag", "2a", 0.75, 0.25, 0], ["Te", "2b", 0.75, 0.25, 0.5], ["Te", "2c", 0.25, 0.25, 0.849]], "relaxed_in": "r²SCAN+rVV10", "before_relaxation": {"source": "a calculated one from the Alexandria database", "space_group": "P4/nmm", "origin_choice": 2, "cell": {"a": 4.403, "c": 12.724}, "sites": [["Tl", "2c", 0.25, 0.25, 0.2618], ["Ag", "2a", 0.75, 0.25, 0], ["Te", "2b", 0.75, 0.25, 0.5], ["Te", "2c", 0.25, 0.25, 0.8514]]}}, "values": {"formation_energy_eV_per_atom": -0.186, "energy_above_hull_meV_per_atom": 0, "cohesive_energy_eV_per_atom": 2.82, "band_gap_eV": 0.0, "states_at_fermi_level_per_eV_per_atom": 0.41, "unenhanced_sommerfeld_coefficient_mJ_per_K2_per_mol_of_atoms": 0.96, "density_g_per_cm3": 8.02, "volume_Å3_per_atom": 29.37, "magnetic_order": "none", "formation_energy_with_spin_orbit_eV_per_atom": -0.157, "band_gap_with_spin_orbit_eV": 0.0, "states_at_fermi_level_with_spin_orbit_per_eV_per_atom": 0.42, "dimensions_of_bonding": 3, "is_polar": false, "nearest_neighbours_Å": {"Ag–Te": 2.87, "Te–Te": 3.09, "Tl–Te": 3.38}, "neighbours": {"Tl": "8 Te (4 at 3.38 and 4 at 3.64 Å)", "Ag": "4 Te at 2.87 Å and 4 Ag at 3.09 Å [AgTe₄ tetrahedron, angles 99 to 115°]", "Te1": "4 Te at 3.09 Å and 4 Tl at 3.64 Å", "Te2": "4 Ag at 2.87 Å and 4 Tl at 3.38 Å"}, "shortest_distances_of_other_pairs_Å": {"Tl–Ag": 3.91}, "lowest_mixture_of_other_formulas": [{"formula": "TlAgTe", "space_group": "Pnma", "share_of_atoms": 0.75, "formation_energy_eV_per_atom": -0.243, "structure_is_from": "the Materials Project"}, {"formula": "Te", "share_of_atoms": 0.25}], "energy_above_that_mixture_meV_per_atom": -4}, "measured": ["Measured on AgTlTe2 (phase not stated): band gap 0.6 eV.", "Measured on TlAgTe2 (I-4m2): formation enthalpy -62.1 kJ/mol (298 K, EMF).", "Measured on TlAgTe2 (I-4m2): formation enthalpy -71.51 kJ/mol (298 K, EMF).", "Measured on AgTlTe2 (phase not stated): formation enthalpy -62.1 kJ/mol (298 K, EMF).", "Measured on TlAgTe2 (I-4m2): volume 29.23 Å³/atom (diffraction)."], "notes_on_the_results": {"notes": ["Through its 8 Te, Tl shares faces with 4 Tl, edges with 4 Tl and 4 Ag, and corners with 4 Tl and 8 Ag. Through its 4 Te, Ag shares edges with 4 Tl and 4 Ag, and corners with 8 Tl and 4 Ag (Ag–Te–Ag 99°).", "Estimates put some other structures of this formula higher. They rest partly on a stored DFT result in our DFT code's r²SCAN, shifted by a fit to the scale of our DFT code's r²SCAN+rVV10, and partly on a structure that a learned potential relaxed, and DFT didn't. The nearest are in space groups I-42d and I-4m2, and are estimated to lie about 65 and 155 meV per atom higher.", "The relaxed crystal is itself among the listed phases, one from Alexandria.", "No lower state came from starting with parallel or opposed spins."], "on_the_method": {"known_error": "On compounds with a large volume per atom in our tests, it missed measured formation enthalpies by 0.06 eV per atom and volumes by 1.7% on average. Its competing phases and elements may have used any of our builds. Put on one zero, their energies agreed within 0.13 meV per atom in nine of ten, but about one magnetic run in fifty ended in another state."}}, "run_times": {"relaxation_and_ground_state": ["The learned potential PET-MAD, first guess at the structure, which DFT may not use (8 atoms): 13 s on 4 vCPUs (Intel Xeon).", "Our DFT code, r²SCAN+rVV10 single point, 7 runs: from 6 s (8 atoms, 128 k-points, spin-polarised, light settings) to 62 s (16 atoms, 64 k-points, spin-polarised, light settings) on 4 vCPUs, summing to 2.0 min.", "Our DFT code, r²SCAN+rVV10 single point, 3 runs (16 atoms, 64 k-points, spin-polarised, light settings): 14 to 25 s each on 16 vCPUs (Intel Xeon), summing to 54 s.", "Our DFT code, r²SCAN+rVV10 relaxation, 2 runs (8 atoms): 31 s (144 k-points, 6 steps) and 34 s (384 k-points, 5 steps) on 4 vCPUs.", "Our DFT code, r²SCAN+rVV10 single point with band energies (8 atoms, 196 k-points, bands at 111 k-points): 24 s on 4 vCPUs (Intel Xeon Platinum 8488C).", "Our DFT code, r²SCAN+rVV10 single point with density of states (8 atoms, 147 k-points, 1,176-point k-mesh for the density of states): 8 s on 4 vCPUs (AMD EPYC 9R45).", "Our DFT code, r²SCAN+rVV10+SOC single point with density of states (8 atoms, 147 k-points, 1,176-point k-mesh for the density of states): 44 s on 4 vCPUs (AMD EPYC 9R45).", "Together these used 33 vCPU-minutes."]}}